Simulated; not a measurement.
{"formula": "Ca2Pt7AlSi3", "space_group": "I-4m2", "property": "plasma frequency and Fermi velocity", "method": {"name": "r²SCAN", "program": "The DFT code and BoltzTraP2 26.3.1", "known_error": "In our tests on 28 metals, its plasma frequencies missed the measured ones by 13% in the median and were mostly too high, most of all in the magnets Fe and FeSn, at 1.7 and 2.6 times the measured."}, "notes": ["BoltzTraP2 interpolated the bands from 245 irreducible k-points. The sums over the Fermi surface are at 300 K, without spin–orbit coupling. The plasma frequency is Drude's, unscreened. All electrons are taken to have one mean free path λ, which isn't calculated. Correlations that make electrons heavier are left out."], "structure": {"cell": {"a": 4.015, "c": 27.534}, "sites": [["Ca", "4e", 0, 0, 0.3371], ["Pt", "2a", 0, 0, 0], ["Pt", "4e", 0, 0, 0.2057], ["Pt", "4f", 0, 0.5, 0.0709], ["Pt", "4f", 0, 0.5, 0.5708], ["Al", "2b", 0, 0, 0.5], ["Si", "2c", 0, 0.5, 0.25], ["Si", "4e", 0, 0, 0.1193]], "relaxed_in": "r²SCAN", "starting_structure": "a calculated one, made by putting other elements into a structure from the Materials Project or the Crystallography Open Database and relaxing it with the learned potential PET-OMat"}, "values": {"plasma_frequency_eV": 3.24, "rms_fermi_velocity_1e5_m_per_s": 5.55, "resistivity_times_mean_free_path_1e-16_ohm_m2": 26.6, "lowest_plasma_frequency_eV": 1.61, "highest_plasma_frequency_eV": 3.8, "resistivity_times_mean_free_path_along_best_axis_1e-16_ohm_m2": 19.4, "resistivity_times_mean_free_path_along_worst_axis_1e-16_ohm_m2": 104}, "ground_state": {"method": "r²SCAN", "program": "dft", "energy_above_hull_meV_per_atom": 44, "magnetic_order": "none"}, "notes_on_the_results": {"notes": ["The plasma frequency is 3.80 eV in the ab plane and 1.61 along c, with a root mean square of 3.24. On their own k-mesh, these sums have 0.22 states per eV and atom at the Fermi level.", "The resistivity times λ is 19.4 × 10⁻¹⁶ Ω m² in the ab plane and 104 along c, with a harmonic mean of 26.6."]}, "run_times": {"this_property": ["r²SCAN single point with band energies (13 atoms, 200 k-points, bands at 45 k-points): 37 s on 4 vCPUs (AMD EPYC).", "r²SCAN single point with band energies, 4 runs (13 atoms, 200 k-points): from 15 s (bands at 106 k-points) to 39 s (bands at 320 k-points) on 16 vCPUs (AMD EPYC), summing to 1.9 min.", "BoltzTraP2, band interpolation and Boltzmann transport, 3 runs (13 atoms, 8 bands): from 4 s (45 irreducible k-points) to 7 s (245 irreducible k-points) on 4 vCPUs (Intel Xeon), summing to 16 s.", "Together these used 34 vCPU-minutes."]}}